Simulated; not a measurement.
{"formula": "BiSbO4", "space_group": "C2/c", "property": "point defect", "of": {"defect": "interstitial O"}, "method": {"name": "r²SCAN supercell at one k-point, searched from several starting structures in PBEsol, relaxed in VASP, given its energies by single points in our DFT code, corrected for its size, and set against HSE06's band edges", "program": "VASP 6.6.1 for the supercells' structures, with our DFT code for their energies, our DFT code for the band edges and the permittivity, and pydefect 0.10.1 for the correction", "known_error": "This sort of defect wasn't checked systematically, but donors' levels deeper than 0.1 eV were 0.4 eV from measured ones on average, and anion vacancies' 0.6 eV; formation energies were 0.5 eV off for Schottky and Frenkel pairs, nearly all in halides, and a like calculation of neutral oxygen vacancies was 0.8 eV off. All those tests but the oxygen vacancies' had VASP's energies for the supercells, and not our DFT code's. The cells weren't relaxed again in our DFT code, which would usually change the energies only slightly. A capture's relaxation and emission peak are more sensitive to that."}, "notes": ["Charges from +4 to −2 were calculated, in a supercell of 60 atoms whose images lie 9.5 Å apart. There, at one mean-value k-point, away from Γ, VASP relaxed 24 defect structures with PBEsol, and then, with r²SCAN, the best at each charge that the defect held. A relaxation stops, often at its first step in the second functional, once it is predicted to gain under 4 meV more in the first or 8 meV in the second, and that gain is counted. One that runs out of steps may have up to 50 meV left. The size correction (after Kumagai and Oba) uses a static permittivity of 15 to 25 by axis.", "O₂ is taken as no richer than at 1000 K and 1 bar, and all else is at 0 K.", "The remaining notes are on the crystal's structure and ground state.", "With spin–orbit coupling a gap in r²SCAN is usually too narrow, so it needn't be nearer the real one than the gap without."], "caution": "Some of these results are doubtful; see the notes after them.", "structure": {"cell": {"a": 12.056, "b": 4.917, "c": 5.507, "beta": 104.96}, "sites": [["Bi", "4e", 0, 0.2379, 0.25], ["Sb", "4c", 0.25, 0.25, 0], ["O", "8f", 0.0963, 0.0921, 0.9614], ["O", "8f", 0.1879, 0.4599, 0.6828]], "relaxed_in": "r²SCAN", "starting_structure": "a measured one from the Crystallography Open Database"}, "values": {"host_band_gap_eV": 4.29, "stable_charges": [4, 2, 1, 0, -2], "transition_levels": [{"charges": "+4/+2", "above_valence_band_eV": 0.23, "below_conduction_band_eV": 4.06}, {"charges": "+2/+1", "above_valence_band_eV": 0.77, "below_conduction_band_eV": 3.52}, {"charges": "+1/0", "above_valence_band_eV": 1.8, "below_conduction_band_eV": 2.49}, {"charges": "0/-2", "above_valence_band_eV": 2.75, "below_conduction_band_eV": 1.54}], "formation_energy_with_fermi_level_at_valence_band_top_eV": {"+4": 0.49, "+3": 1.38, "+2": 0.95, "+1": 1.73, "0": 3.53, "-1": 6.64, "-2": 9.03}, "formation_energy_with_fermi_level_in_mid_gap_eV": 3.53, "growth_for_these_energies": {"favours_the_defect": "most", "chemical_potentials_from_elements_at_0_K_eV": {"O": -1.1}, "in_equilibrium_with": ["O₂ gas at 1000 K and 1 bar"]}, "opposite_growth": {"chemical_potentials_from_elements_at_0_K_eV": {"O": -2.23}, "in_equilibrium_with": ["elemental Bi", "solid Sb₂O₃ from the Materials Project"], "adds_to_formation_energy_eV": 1.13}, "unpaired_electrons": {"+4": 0, "+2": 0, "+1": 1, "0": 0, "-2": 0}, "capture_of_a_carrier": {"charge_before": -2, "captures": "hole", "zero_phonon_line_eV": 2.39, "relaxation_energy_eV": null, "mean_phonon_energy_meV": null, "huang_rhys_factor": null, "classical_barrier_to_nonradiative_capture_eV": null, "emission_peak_if_radiative_eV": null, "emission_width_at_300_K_eV": null}}, "ground_state": {"method": "r²SCAN", "program": "our DFT code", "energy_above_hull_meV_per_atom": 0, "magnetic_order": "none"}, "notes_on_the_results": {"notes": ["Aligned by the mean electrostatic potential, HSE06's valence-band top lies 0.77 eV below r²SCAN's, and its conduction-band bottom 0.23 eV above r²SCAN's, whose gap is 3.29 eV with the supercell's settings. These values leave out spin–orbit coupling, which narrows the ground state's gap by 0.19 eV. Unless it is said below, a deep level stays put while those edges move, so its depth changes by that edge's shift.", "The formation energies and levels are from single points in our DFT code with r²SCAN, at the same k-point, on the structures that VASP relaxed: the perfect cell's and the defect's at charges of +4, +3, +2, +1, 0, −1 and −2. The elements' energies are our DFT code's too, as the chemical potentials are. The structures, the spins, the orbitals that decide which states count and the relaxation that follows a capture are VASP's. So are r²SCAN's own gap and band edges above, and the energy by which the perfect crystal traps a carrier, which therefore compares only roughly with the energies here.", "The level (+4/+2) takes more than one electron at once (negative U), and there the charge +3 lies 0.66 eV higher. The level (0/−2) takes more than one electron at once (negative U), and there the charge −1 lies 0.36 eV higher.", "At a charge of −2, it has 2 Sb at 2.01 to 2.14 Å, 1 Bi at 2.32 Å and 3 O at 2.35 to 2.38 Å, and 2 O atoms have moved 0.7 to 0.8 Å away from it. At a charge of 0, it has 1 O at 1.50 Å. At a charge of +1, with one unpaired electron and 57% of the atoms' spin on two O, it has 1 O at 1.37 Å. At a charge of +2, it has 1 O at 1.40 Å. At a charge of +4, it has 2 O at 1.43 to 1.48 Å, and one O atom has moved 1.3 Å off its site.", "From its element at 0 K, whatever else that would form, it costs 1.10 eV less.", "At a charge of −2 the defect can capture a hole from the valence-band top, which frees 2.39 eV. The energy that the atoms then give to phonons is uncertain, since before they move the captured carrier may lie partly in a band, so it isn't given, and nor is what follows from it. Any error in HSE06's gap passes into these energies. This capture is at the level (−1/−2), 2.39 eV above the valence-band top and 1.90 eV below the conduction-band bottom. That isn't among the levels above, since the state at a charge of −1 misses being stable by 0.36 eV where it comes nearest. In that state, with one unpaired electron and 81% of the atoms' spin on two O, it has 1 Sb at 2.00 Å, 3 O at 2.07 to 2.42 Å and 1 Bi at 2.21 Å, and one O atom has moved 0.9 Å away from it. The hole is taken from its band's edge, though by this method it first traps itself in this crystal, by 0.43 eV, which would lower the zero-phonon line by as much.", "That near the valence-band top, and at so high a charge, (+4/+2) may not lie in the gap at all, given the error of the correction for the cell's size.", "The size correction reaches 1.7 eV, so the energy at a charge of +4 is less sure. The level (+4/+2) lies inside r²SCAN's own valence band, and would leave the gap if it moved with that edge to HSE06's. By this method, the last hole at a charge of +4 is bound hardly more deeply, if at all, than one that traps itself in the perfect crystal, which gains 0.43 eV with its self-interaction avoided. So it may belong or pass to the host, and that charge may not be stable. Each charge's spin was chosen at a k-point that splits degenerate levels, and in PBEsol unless another came close there, so a higher one may be the true one. Only its likeliest places were calculated, so a lower one may have been missed. Only the nearest neighbours are listed, so longer bonds may be left out. In such a compound of Bi, HSE06's gap may be too wide as well as too narrow, and the levels' depths err with it. The edges' error also passes into the formation energies of charged states, and of those with a shallow or localised carrier.", "The remaining notes are on the crystal's structure and ground state.", "Without spin–orbit coupling, a wide gap in r²SCAN of an oxide of Bi is typically within about 10% of the measured edge of absorption."]}, "run_times": {"this_property": ["Our DFT code, r²SCAN single point, 9 runs: from 7 s (12 atoms, 60 k-points) to 58 s (60 atoms, 1 k-point) on 4 vCPUs, summing to 4.1 min.", "Our DFT code, HSE06 single point with band energies (12 atoms, 48 k-points, bands at 1 k-point): 37 s on 16 vCPUs (AMD EPYC).", "Our DFT code, r²SCAN single point with band energies (12 atoms, 120 k-points, bands at 4 k-points): 11 s on 4 vCPUs (AMD EPYC).", "Our DFT code, r²SCAN DFPT Γ-point phonons, permittivity and Born charges with their ground state (12 atoms, 60 k-points, further k-points of its own for the field's response): 15 s on 16 vCPUs (AMD EPYC).", "pydefect, finite-size charge corrections, 27 runs: 2 to 3 s each on 4 vCPUs (AMD EPYC), summing to 65 s.", "Its runs, timed or not, include those on the perfect crystal, and any on an element, but not those behind its hull of competing phases."]}}